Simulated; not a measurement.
{"formula": "Ba2Mn(AsO4)2", "space_group": "P-1", "property": "altermagnetism and spin splitting", "method": {"name": "r²SCAN+U (U = 1.7 eV on Mn)", "program": "dft", "known_error": "Its classing of a given order agreed with a second analysis for all 137 antiferromagnets in our tests, so it is as sure as the calculated order and structure."}, "notes": ["The remaining notes are on the crystal's structure and ground state.", "In our tests on oxides of divalent Mn or Ni, the gap in r²SCAN with a U was mostly too narrow, by up to 1.8 eV.", "r²SCAN+U can choose the wrong magnetic order, or give one to a crystal that really has none."], "caution": "The crystal's structure or ground state is in some doubt; see the notes after the results.", "values": {"is_altermagnet": false, "largest_spin_moment_within_a_sphere_μB": 4.17}, "structure": {"cell": {"a": 5.287, "b": 5.771, "c": 7.242, "alpha": 75.2, "beta": 83.93, "gamma": 76.63}, "sites": [["Ba", "2i", 0.2375, 0.518, 0.6932], ["Mn", "1a", 0, 0, 0], ["As", "2i", 0.3624, 0.106, 0.245], ["O", "2i", 0.1726, 0.2658, 0.0564], ["O", "2i", 0.2783, 0.2761, 0.4086], ["O", "2i", 0.2904, 0.825, 0.2999], ["O", "2i", 0.319, 0.8994, 0.8173]], "relaxed_in": "r²SCAN+U (U = 1.7 eV on Mn)", "starting_structure": "a calculated one from the Open Quantum Materials Database"}, "ground_state": {"method": "r²SCAN+U", "program": "dft", "energy_above_hull_meV_per_atom": 65, "magnetic_order": "antiferromagnetic"}, "notes_on_the_results": {"notes": ["In the calculated order, spins are opposed in all of the Mn–Mn pairs at 5.29 Å and in all at 5.77 Å. The real crystal's pattern can be another.", "It isn't an altermagnet, since a translation takes one spin's atoms to the other's, which makes the two spins' bands the same at every k-point. None of the orders that were searched is one.", "The remaining notes are on the crystal's structure and ground state.", "Another structure of this formula, one from the Materials Project in space group P2_1/c, lies 59 meV per atom below the crystal."]}}